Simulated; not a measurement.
{"formula": "Cd2GeSiAs4", "space_group": "I-4", "property": "point defect", "of": {"defect": "Ge on Si's site"}, "method": {"name": "r²SCAN+rVV10 supercell at one k-point, searched from several starting structures in PBEsol, corrected for its size, and set against HSE06's band edges", "program": "VASP 6.6.1, with our DFT code for the band edges and the permittivity, and pydefect 0.10.1 for the correction", "known_error": "This sort of defect wasn't checked systematically, but donors' levels deeper than 0.1 eV were 0.4 eV from measured ones on average, and anion vacancies' 0.6 eV; formation energies were 0.5 eV off for Schottky and Frenkel pairs, nearly all in halides, and a like calculation of neutral oxygen vacancies was 0.8 eV off."}, "notes": ["Charges from +2 to −2 were calculated, in a supercell of 48 atoms whose images lie 10.9 Å apart. There, at one mean-value k-point, away from Γ, VASP relaxed 17 defect structures with PBEsol, and then, with r²SCAN+rVV10, the best at each charge that the defect held. A relaxation stops, often at its first step in the second functional, once it is predicted to gain under 4 meV more in the first or 8 meV in the second, and that gain is counted. One that runs out of steps may have up to 50 meV left. The size correction (after Kumagai and Oba) uses a static permittivity of 14.9 to 15.0 by axis."], "caution": "Some of these results are doubtful; see the notes after them.", "values": {"host_band_gap_eV": 1.01, "stable_charges": [0], "transition_levels": [], "formation_energy_with_fermi_level_at_valence_band_top_eV": {"+1": 0.42, "0": 0.01, "-1": 1.99}, "formation_energy_with_fermi_level_in_mid_gap_eV": 0.01, "growth_for_these_energies": {"favours_the_defect": "most", "chemical_potentials_from_elements_at_0_K_eV": {"Ge": 0.0, "Si": -0.23}, "in_equilibrium_with": ["solid CdGeAs₂ from the Materials Project"]}}, "structure": {"cell": {"a": 5.927, "c": 11.061}, "sites": [["Cd", "2a", 0, 0, 0], ["Cd", "2c", 0, 0.5, 0.25], ["Ge", "2b", 0, 0, 0.5], ["Si", "2d", 0, 0.5, 0.75], ["As", "8g", 0.2158, 0.2557, 0.6278]], "relaxed_in": "r²SCAN+rVV10", "starting_structure": "a calculated one from the Open Quantum Materials Database"}, "ground_state": {"method": "r²SCAN+rVV10", "program": "our DFT code", "energy_above_hull_meV_per_atom": 0, "magnetic_order": "none"}, "notes_on_the_results": {"notes": ["Aligned by the mean electrostatic potential, HSE06's valence-band top lies 0.16 eV below r²SCAN+rVV10's, and its conduction-band bottom 0.20 eV above r²SCAN+rVV10's, whose gap is 0.65 eV with the supercell's settings. Unless it is said below, a deep level stays put while those edges move, so its depth changes by that edge's shift.", "The defect is neutral at every Fermi level, with no level in the gap. No positive state was found to be stable in the gap (though the crossing (+1/0) lies only 0.41 eV inside the valence band).", "At a charge of 0, it has 4 As at 2.43 Å, where Si had 4 As at 2.36 Å.", "With the Fermi level at the valence-band top, the formation energy is 1.21 eV at a charge of +2 and 3.45 eV at −2. By these runs those charges are never stable, and in a larger cell the defect may not keep them.", "At a charge of +1 and −1, where it isn't stable, the last carriers may be the band's own, which only so small a cell holds near the defect. An electron that might trap itself beside it wasn't sought. Only the nearest neighbours are listed, so longer bonds may be left out.", "The remaining notes are on the crystal's structure and ground state.", "At its size, the gap in r²SCAN+rVV10 is typically 20 to 40% too narrow, by our tests, and can be under half the real one."]}, "run_times": {"this_property": ["Our DFT code, r²SCAN single point, 2 runs (8 atoms): 8 s (4×4×4 k-mesh) and 16 s (200 k-points) on 4 vCPUs (AMD EPYC).", "Our DFT code, r²SCAN single point with band energies, 3 runs (8 atoms): from 13 s (128 k-points, bands at 3 k-points) to 30 s (128 k-points, bands at 97 k-points) on 4 vCPUs (AMD EPYC), summing to 56 s.", "Our DFT code, HSE06 single point with band energies (8 atoms, 75 k-points, bands at 2 k-points): 71 s on 16 vCPUs (AMD EPYC).", "Our DFT code, r²SCAN DFPT Γ-point phonons, permittivity and Born charges with their ground state (8 atoms, 200 k-points, further k-points of its own for the field's response): 2.4 min on 16 vCPUs (AMD EPYC).", "pydefect, finite-size charge corrections, 18 runs: 2 to 3 s each on 4 vCPUs (AMD EPYC), summing to 47 s.", "Its runs, timed or not, include those on the perfect crystal, and any on an element, but not those behind its hull of competing phases."]}}